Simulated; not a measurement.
{"formula": "CrPd6Pt", "space_group": "P4/mmm", "property": "magnetic ground state among collinear orders", "method": {"name": "r²SCAN", "program": "dft", "known_error": "On metals of V to Ni other than oxides and halides in our tests, it told rightly whether a magnet has a net moment or is an antiferromagnet in 82 of 96, made strong magnets' net moments 14% too large on average, and gave moments to 13 of 22 that have no magnetic order. Its competing phases and elements may have used any of our builds. Put on one zero, their energies agreed within 0.13 meV per atom in nine of ten, but about one magnetic run in fifty ended in another state."}, "notes": ["The moments are spins alone, and a site's is that within a sphere whose radius is about 0.4 of its atom's shortest bond.", "The values with spin–orbit coupling rest on a further run, with no atom moved and the spins started along c. All the others leave it out.", "r²SCAN puts the magnetic metals Cr, Fe and Co too low in energy beside many of their compounds, so one that has been made can seem unstable, most of all where that element is among its competing phases.", "Plain r²SCAN's moments in the antiferromagnetic metals that we tested were about right where the measured ones are large, but 1 to 2 μB too high where those are about 2 μB or less. Plain r²SCAN also gives moments, small or large, to many metals that have no magnetic order."], "caution": "Some of these results are doubtful; see the notes after them.", "structure": {"cell": {"a": 5.488, "c": 3.942}, "sites": [["Cr", "1a", 0, 0, 0], ["Pd", "2f", 0, 0.5, 0], ["Pd", "4k", 0.2473, 0.2473, 0.5], ["Pt", "1c", 0.5, 0.5, 0]], "relaxed_in": "r²SCAN", "starting_structure": "a calculated one from the Alexandria database"}, "values": {"magnetic_order": "antiferromagnetic", "kind_of_order_is_decided_in_this_method": true, "net_moment_μB_per_formula_unit": 0.0, "site_moments_μB": {"Cr": [3.28, -3.28], "Pt": [0.28, -0.28]}, "with_spin_orbit": {"sizes_of_spin_moments_μB": {"Cr": 3.29, "Pt": 0.24}}, "without_it_on_the_same_k_points": {"sizes_of_spin_moments_μB": {"Cr": 3.28, "Pt": 0.28}}, "list_of_orders": [{"order": "the ground state's order (spins opposed in all of the Cr–Cr pairs at 3.93 Å and none at 5.50 Å)", "energy_meV_per_magnetic_atom": -21}, {"order": "parallel spins", "energy_meV_per_magnetic_atom": 0}, {"order": "spins opposed in all of the Cr–Cr pairs at 3.93 Å and half at 5.50 Å", "energy_meV_per_magnetic_atom": 11.6}, {"order": "spins opposed in none of the Cr–Cr pairs at 3.93 Å and all at 5.50 Å", "energy_meV_per_magnetic_atom": 23}]}, "ground_state": {"method": "r²SCAN", "program": "dft", "energy_above_hull_meV_per_atom": 36}, "notes_on_the_results": {"notes": ["By their coarse meshes of k-points, the list's energies can be several meV off.", "Spins are opposed in all of the Cr–Cr pairs at 3.94 Å and in none at 5.49 Å. The spins form alternating (001) layers, 3.9 Å apart.", "This is the lowest state found from six collinear starts. The list's distances and energies, per Cr, are from rougher runs with fewer k-points, on the structure relaxed from parallel spins. With the two compared states relaxed and with the full k-points, this state lies 20 meV per Cr below parallel spins. The list leaves out further states, from +27 up."]}}